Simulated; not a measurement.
{"formula": "Tl3NdSm2S6", "space_group": "C2/m", "property": "band gap", "method": {"name": "HSE06, without phonons or spin–orbit coupling, but for the values that name the coupling", "program": "our DFT code", "known_error": "In our tests on six semiconductors with 4f electrons in the core, HSE06's gap was narrower than the measured one, mostly an edge of absorption, by 0.35 eV on average and by up to 0.6."}, "notes": ["Real 4f levels can lie within the gap, and absorb light below it.", "Coordinates of k are in the reciprocal axes of the conventional cell.", "The remaining notes are on the crystal's structure and ground state.", "Nd and Sm are calculated as trivalent, with their 4f electrons held in the core, so those moments and levels are left out. Their PAW files are pslibrary's, regenerated with an added f projector that was set by agreement with VASP.", "Sm's empty 4f level may really lie below the conduction band, and narrow the gap.", "The ground state's values with spin–orbit coupling are our DFT code's without it, plus the changes that VASP finds in r²SCAN, since our DFT code can't add it with our PAW files that hold 4f electrons in the core."], "structure": {"cell": {"a": 7.106, "b": 12.309, "c": 7.805, "beta": 107.66}, "sites": [["Tl", "2a", 0, 0, 0], ["Tl", "4g", 0, 0.3339, 0], ["Nd", "2d", 0, 0.5, 0.5], ["Sm", "4h", 0, 0.1668, 0.5], ["S", "4i", 0.2314, 0, 0.7048], ["S", "8j", 0.2372, 0.3315, 0.7059]], "relaxed_in": "r²SCAN+rVV10", "starting_structure": "a calculated one from the Alexandria database"}, "values": {"band_gap_eV": 2.18, "gap_type": "indirect", "valence_top_at": "zone-boundary point k = (0, 0, 0.5)", "conduction_bottom_at": "zone-boundary point k = (0.5, 0.5, −0.5)", "least_direct_gap_eV": 2.7, "least_direct_gap_at": "zone-boundary point k = (0, 0, 0.5)", "band_gap_with_spin_orbit_eV": 2.17, "least_direct_gap_with_spin_orbit_eV": 2.53}, "ground_state": {"method": "r²SCAN+rVV10", "program": "our DFT code", "energy_above_hull_meV_per_atom": 0, "band_gap_eV": 1.76, "band_gap_with_spin_orbit_eV": 1.75, "magnetic_order_without_4f_moments": "none"}, "notes_on_the_results": {"notes": ["The gap with spin–orbit coupling is HSE06's, less the 0.01 eV that the coupling takes from the gap in VASP's r²SCAN on this structure. That is only an estimate. The least direct gap with it is estimated in the same way. The coupling can't be added in our DFT code, since our PAW files with 4f electrons in the core are only scalar-relativistic."]}, "run_times": {"this_property": ["Our DFT code, HSE06 single point with band energies (12 atoms, 30 k-points, bands at 7 k-points): 1.8 min on 16 vCPUs (AMD EPYC)."]}}